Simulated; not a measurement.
{"capacitor": "A film of polar (Pca2₁) ZrO₂ (111), 6 cation planes thick, at the polar bulk's lattice, between Ru(0001) electrodes, with 1/2 O removed and 1/2 N added for each outermost cation at the top face", "model": "It's a periodic stack at 0 K, which starts as one domain with abrupt, coherent interfaces, though the search may move their outermost anions. One slab of the electrode joins the film's top to the next image's bottom, which shorts the capacitor. The cell's area is 45.7 Å², each plane has 4 of the film's cations, and the electrodes are strained onto it. Unless a change is named, the film starts stoichiometric, with each face ending in a whole plane of O, one for each outermost cation. Its polar axis is at about 55° to its normal. Polarisation is counted from the cubic fluorite's, with every O kept between its two planes of cations.", "method": "Plane-wave PAW DFT in VASP 6.6.1 at 520 eV, with 4 irreducible k-points, Gaussian smearing of 0.15 eV and no spin. For each face the learned potential PET-MAD proposed structures, from a basin-hopping search of the registry and the outermost atoms' places, at one orientation of the electrode. Where it found several low ones, they were ranked by three DFT steps each, in a film of 4 cation planes whose middle was held as in the bulk. The whole stack's atoms and its third cell vector were then relaxed in r²SCAN+rVV10, with PET-MAD proposing the steps. Every other method is a single point on that structure. A barrier is the distance from the Fermi level to the film's band edge, extrapolated to its outermost cations along the straight line of the electrostatic potential at its middle's atoms, whose slope is the field. In a polar (001) fluorite that line is fitted with a tail from each face, which falls to 31% a plane, so its field is the one that the middle would have without the faces' distortions. r²SCAN+rVV10's edges are those of a crystal that repeats the film's middle, on a Γ-centred mesh and without spin–orbit coupling. Each other method's edges are those, moved by its difference from r²SCAN+rVV10 in the bulk. r²SCAN+rVV10, PBEsol, LDA and RPBE, whose gaps are too small, are each self-consistent in the whole stack, as is TASK, whose gap is wider. The values with HSE06's edges keep r²SCAN+rVV10's potential and Fermi level in the stack. The polarisation is the Berry phase of the crystal that repeats the middle, and the displacement field adds the electrons' response to the film's field, by PBEsol's optical permittivity. A layer's offset is null where it lacks a fifth or more of the bulk's anions. A contact is a pair within 1.2 times the sum of its covalent radii, and isn't a bond where anions lie between two metals.", "known_errors": "These ideal interfaces miss our marks against measured ones, which are rough, oxidised and full of defects. Our 52 barriers with HSE06's edges are a mean of 0.6 eV (28%) off, counting three that we couldn't calculate as wholly wrong, and their changes between electrodes 0.47 eV (94%), with 71% of signs right. In GaN the Fermi level always came out too near the valence band, by up to 1.2 eV. In our own tests, HSE06 in the whole stack differed from its edges alone by a mean of 0.15 eV, and by up to 0.7 (25%). An electrode twice as thick moved two stacks' barriers by up to 0.07 eV (3%), and Quantum ESPRESSO matched VASP's PBEsol barriers to a mean of 0.01 eV (under 1%). The barriers' changes on switching also miss our mark. Eight are a mean of 0.7 eV (130%) from measured ones, which is worse than guessing no change. SrRuO₃'s screening length on BaTiO₃ is 2.1 and 3.4 times two measured ones. An electrode twice as thick moved two stacks' changes by 0.05 eV (14 and 10%). The four built-in voltages that we checked against measurements were a mean of 1.3 V (about 190%) off, and two had the wrong sign. These energies have no measured values to be checked against. Faces of nearly the same energy can have very different barriers, and the search can miss a lower one. Between HfO₂, Hf₀.₅Zr₀.₅O₂ and ZrO₂ on one electrode, beyond the usual shift between those films, 30% of the barriers differed by over 0.25 eV (14% of their mean), and the worst by 2.5 eV, which can reverse the change on switching. So such a difference may come from the face that was found, and not from the film or electrode.", "numerical_checks": {"polarised_upwards": "The relaxation took 4 DFT points, and left a largest force of 0.016 eV/Å. A single point with spin ended with no moment over 0.05 µB. A finer k-mesh moves PBEsol's barriers by up to 0.013 eV (0.3% of its gap), and the voltage across the film from -0.111 to -0.098 V (by 12%).", "polarised_downwards": "The relaxation took 6 DFT points, and left a largest force of 0.023 eV/Å. A single point with spin ended with no moment over 0.05 µB. A finer k-mesh moves PBEsol's barriers by up to 0.009 eV (0.2% of its gap), and the voltage across the film from -0.273 to -0.256 V (by 6%)."}, "the_film's_bulk": {"lattice": "stress-free", "atoms_in_its_cell": 12, "that_cell's_r²SCAN+rVV10_edges_A": [5.269, 5.059, 5.081], "angles_deg": [90.0, 90.0, 90.0], "gaps_eV": {"r²SCAN+rVV10": 4.39, "PBEsol": 3.83, "LDA": 3.79, "RPBE": 3.93, "TASK": 5.1, "HSE06": 5.53}, "the_polar_phase's_r²SCAN+rVV10_polarisation_across_the_film_uC_per_cm2": 31.7, "its_PBEsol_optical_permittivity": 5.53}, "the_electrodes": {"crystal": "hcp Ru", "face": "Ru(0001)", "r²SCAN+rVV10_bulk_a_b_c_A": [2.699, 2.699, 4.255], "principal_strains_to_fit_the_film_percent": [3.1, 0.4], "atomic_planes": 6, "atoms_in_its_first_plane": {"Ru": 7}}, "on_switching": {"about": "Each polarity has its own lowest interfaces, so these include any change in their bonding or registry, which a real electrode may not follow. The effective screening length is ε₀ times the barrier's change over the displacement field's, and is negative where that bonding outweighs the imperfect screening.", "the_bottom_electrode": {"electron_barrier_with_the_polarisation_pointing_away_less_towards_it_eV": {"r²SCAN+rVV10": -0.28, "PBEsol": -0.24, "LDA": -0.24, "RPBE": -0.24, "TASK": -0.29, "the_methods_agree_in_sign": "yes", "PBEsol_on_a_finer_k-mesh": -0.23}, "r²SCAN+rVV10_effective_screening_length_A": -0.037}, "the_top_electrode": {"electron_barrier_with_the_polarisation_pointing_away_less_towards_it_eV": {"r²SCAN+rVV10": 0.09, "PBEsol": 0.08, "LDA": 0.08, "RPBE": 0.07, "TASK": 0.11, "the_methods_agree_in_sign": "yes", "PBEsol_on_a_finer_k-mesh": 0.08}, "r²SCAN+rVV10_effective_screening_length_A": 0.013}, "built-in_voltage_as_the_top's_electron_barrier_less_the_bottom's_interpolated_to_no_displacement_field_V": {"r²SCAN+rVV10": -0.22, "PBEsol": -0.18, "LDA": -0.18, "RPBE": -0.19, "TASK": -0.26, "the_methods_agree_in_sign": "yes"}, "mean_of_the_two_electron_barriers_upwards_less_downwards_eV": {"r²SCAN+rVV10": -0.18, "PBEsol": -0.16, "LDA": -0.16, "RPBE": -0.16, "TASK": -0.2, "the_methods_agree_in_sign": "yes"}, "energy_polarised_upwards_less_downwards_J_per_m2": {"r²SCAN+rVV10": -0.22, "PBEsol": -0.24, "LDA": -0.26, "RPBE": -0.21, "the_methods_agree_in_sign": "yes", "PBEsol_on_a_finer_k-mesh": -0.25}, "r²SCAN+rVV10_voltage_on_the_top_electrode_that_would_make_both_equally_stable_to_first_order_V": 0.33}, "what_the_change_does": {"about": "These are against the same capacitor with no change. The changed face was searched afresh, so they include any change in its reconstruction or registry, which can outweigh a small change's own effect. The O goes to O₂ and the N comes from N₂ at 0 K, with no zero-point energy or correction of the molecule's binding.", "without_the_change": "It stays polar, with 112% of the bulk's polarisation across its middle.", "polarised_upwards": {"outcome": "It stays polar, with 95% of the bulk's polarisation across its middle.", "shift_of_the_top's_electron_barrier_eV": {"r²SCAN+rVV10": -0.42, "PBEsol": -0.35, "LDA": -0.35, "RPBE": -0.36, "TASK": -0.47, "the_methods_agree_in_sign": "yes"}, "energy_of_the_change_eV_for_each_atom_replaced": {"r²SCAN+rVV10": 2.0, "PBEsol": 1.71, "LDA": 1.77, "RPBE": 1.99, "the_methods_agree_in_sign": "yes", "PBEsol_on_a_finer_k-mesh": 1.69}}, "polarised_downwards": {"outcome": "It stays polar, with 113% of the bulk's polarisation across its middle.", "shift_of_the_top's_electron_barrier_eV": {"r²SCAN+rVV10": -0.1, "PBEsol": -0.07, "LDA": -0.06, "RPBE": -0.08, "TASK": -0.12, "the_methods_agree_in_sign": "yes"}, "energy_of_the_change_eV_for_each_atom_replaced": {"r²SCAN+rVV10": 2.31, "PBEsol": 2.05, "LDA": 2.13, "RPBE": 2.28, "the_methods_agree_in_sign": "yes", "PBEsol_on_a_finer_k-mesh": 2.04}}}, "polarised_upwards": {"outcome": "It stays polar, with 95% of the bulk's polarisation across its middle.", "between_the_outermost_cation_planes_A": 14.84, "barriers_at_the_bottom_and_top_eV": {"HSE06's edges on r²SCAN+rVV10's line-up": {"for_electrons": [1.99, 1.85], "for_holes": [3.52, 3.67]}, "r²SCAN+rVV10": {"for_electrons": [1.58, 1.44], "for_holes": [2.8, 2.94]}, "PBEsol": {"for_electrons": [1.34, 1.23], "for_holes": [2.47, 2.58]}, "LDA": {"for_electrons": [1.3, 1.19], "for_holes": [2.48, 2.59]}, "RPBE": {"for_electrons": [1.4, 1.28], "for_holes": [2.52, 2.63]}, "TASK": {"for_electrons": [1.92, 1.73], "for_holes": [3.17, 3.35]}, "PBEsol_on_a_finer_k-mesh": {"for_electrons": [1.34, 1.25], "for_holes": [2.47, 2.57]}}, "upward_field_in_the_film_MV_per_cm": {"r²SCAN+rVV10": -1.0, "PBEsol": -0.7, "LDA": -0.7, "RPBE": -0.8, "TASK": -1.2}, "r²SCAN+rVV10_in_the_middle": {"upward_polarisation_of_its_structure_at_no_field_uC_per_cm2": 30.1, "upward_displacement_field_uC_per_cm2": 29.6, "strain_across_the_film_percent": 0.1}, "r²SCAN+rVV10_cation_planes_from_the_bottom": {"height_A": [0.0, 2.98, 5.95, 8.91, 11.88, 14.84], "cations'_offset_above_their_layer's_anions_A": [0.14, 0.17, 0.16, 0.16, 0.16, null], "that_offset_in_the_bulk_A": [0.17, 0.17, 0.17, 0.17, 0.17, 0.17], "states_at_the_Fermi_level_per_eV_and_cation": [0.083, 0.0046, 0.00027, 0.00027, 0.0058, 0.094], "cations'_mean_Bader_charge_e": [2.57, 2.68, 2.68, 2.68, 2.68, 2.45]}, "r²SCAN+rVV10_interfaces": {"bottom": {"outermost_cations_to_the_electrode's_first_plane_A": 2.87, "that_plane's_buckling_A": 0.14, "outermost_non-metals'_heights_beyond_those_cations_A": {"O": [0.71, 0.81, 0.82, 0.95]}, "contacts_from_the_film_to_the_electrode": [{"pair": "O–Ru", "per_nm2": 10.9, "shortest_and_mean_A": [1.98, 2.18]}, {"pair": "Zr–Ru", "per_nm2": 32.8, "shortest_and_mean_A": [2.92, 3.42]}], "Bader_charge_of_the_electrode's_nearer_half_e_per_nm2": 1.23, "outermost_non-metals'_mean_Bader_charges_e": {"O": -1.25}, "search": "Of 192 structures relaxed on PET-MAD, no other was distinct and low enough to try in DFT."}, "top": {"outermost_cations_to_the_electrode's_first_plane_A": 2.59, "that_plane's_buckling_A": 0.13, "outermost_non-metals'_heights_beyond_those_cations_A": {"N": [1.21, 1.26], "O": [0.08, 0.47]}, "contacts_from_the_film_to_the_electrode": [{"pair": "N–Ru", "per_nm2": 13.1, "shortest_and_mean_A": [2.03, 2.07]}, {"pair": "O–Ru", "per_nm2": 2.2, "shortest_and_mean_A": [2.14, 2.14]}, {"pair": "Zr–Ru", "per_nm2": 37.2, "shortest_and_mean_A": [2.68, 3.28]}], "Bader_charge_of_the_electrode's_nearer_half_e_per_nm2": 0.61, "outermost_non-metals'_mean_Bader_charges_e": {"N": -1.33, "O": -1.29}, "search": "PET-MAD relaxed 192 structures, and DFT tried 4. In J/m² over the chosen one they had 0.00, 0.16, 0.15, 0.29 in r²SCAN+rVV10, roughly, and 0.00, 0.17, 0.22, 0.28 on PET-MAD."}}, "r²SCAN+rVV10_structure": {"formula": "O46Zr24N2Ru42", "cell_A": [[-3.504, 6.256, 0.0], [-7.305, 0.0, 0.0], [2.791, -1.327, 30.733]], "only_these_atoms_are_printed": "those from 0.7 Å inside the outermost cations' planes to 3.7 Å outside", "atoms_x_y_z_A": "Ru -5.84 2.95 -2.92; Ru -7.88 4.71 -2.92; Ru -3.81 1.14 -2.90; Ru -6.35 0.37 -2.89; Ru -1.19 2.00 -2.86; Ru -3.28 3.84 -2.81; Ru -5.35 5.60 -2.78; O -7.86 4.49 -0.95; O -1.08 1.63 -0.82; O -5.66 1.07 -0.81; O -3.32 4.21 -0.71; O -5.51 5.37 -0.41; Zr -3.54 6.22 -0.09; Zr -5.22 3.20 -0.08; Zr -7.38 6.25 -0.02; Zr -8.99 3.24 0.19; O -3.57 2.01 0.54; O -5.05 5.50 14.18; Zr -6.74 4.31 14.72; Zr -3.30 4.34 14.84; Zr -1.01 1.28 14.89; Zr -4.89 1.37 14.92; O -8.67 3.55 14.93; O -6.62 0.05 15.32; N -5.13 3.48 16.06; N -2.97 1.53 16.11; Ru -3.56 3.10 17.39; Ru -8.24 4.04 17.39; Ru -10.24 5.92 17.41; Ru -6.21 2.29 17.42; Ru -4.08 0.41 17.43; Ru -5.57 4.92 17.46; Ru -1.52 1.35 17.52"}}, "polarised_downwards": {"outcome": "It stays polar, with 113% of the bulk's polarisation across its middle.", "between_the_outermost_cation_planes_A": 14.79, "barriers_at_the_bottom_and_top_eV": {"HSE06's edges on r²SCAN+rVV10's line-up": {"for_electrons": [2.27, 1.94], "for_holes": [3.25, 3.57]}, "r²SCAN+rVV10": {"for_electrons": [1.86, 1.54], "for_holes": [2.52, 2.85]}, "PBEsol": {"for_electrons": [1.59, 1.31], "for_holes": [2.23, 2.5]}, "LDA": {"for_electrons": [1.54, 1.27], "for_holes": [2.24, 2.5]}, "RPBE": {"for_electrons": [1.64, 1.36], "for_holes": [2.27, 2.56]}, "TASK": {"for_electrons": [2.21, 1.84], "for_holes": [2.88, 3.25]}, "PBEsol_on_a_finer_k-mesh": {"for_electrons": [1.58, 1.32], "for_holes": [2.24, 2.49]}}, "upward_field_in_the_film_MV_per_cm": {"r²SCAN+rVV10": -2.2, "PBEsol": -1.8, "LDA": -1.8, "RPBE": -1.9, "TASK": -2.5}, "r²SCAN+rVV10_in_the_middle": {"upward_polarisation_of_its_structure_at_no_field_uC_per_cm2": -35.7, "upward_displacement_field_uC_per_cm2": -36.8, "strain_across_the_film_percent": -0.1}, "r²SCAN+rVV10_cation_planes_from_the_bottom": {"height_A": [0.0, 2.94, 5.9, 8.86, 11.83, 14.79], "cations'_offset_above_their_layer's_anions_A": [-0.24, -0.19, -0.19, -0.19, -0.18, null], "that_offset_in_the_bulk_A": [-0.17, -0.17, -0.17, -0.17, -0.17, -0.17], "states_at_the_Fermi_level_per_eV_and_cation": [0.12, 0.0056, 0.00033, 0.00025, 0.004, 0.076], "nearest_phase_of_each_layer": ["polar downwards, but distorted", "polar downwards", "polar downwards", "polar downwards", "polar downwards", null], "cations'_mean_Bader_charge_e": [2.52, 2.68, 2.68, 2.68, 2.68, 2.54]}, "r²SCAN+rVV10_interfaces": {"bottom": {"outermost_cations_to_the_electrode's_first_plane_A": 2.79, "that_plane's_buckling_A": 0.15, "outermost_non-metals'_heights_beyond_those_cations_A": {"O": [-0.34, 0.66, 0.72, 0.79]}, "contacts_from_the_film_to_the_electrode": [{"pair": "O–Ru", "per_nm2": 6.6, "shortest_and_mean_A": [2.03, 2.09]}, {"pair": "Zr–Ru", "per_nm2": 30.6, "shortest_and_mean_A": [2.96, 3.35]}], "Bader_charge_of_the_electrode's_nearer_half_e_per_nm2": -0.77, "outermost_non-metals'_mean_Bader_charges_e": {"O": -1.28}, "search": "PET-MAD relaxed 192 structures, and DFT tried 4. In J/m² over the chosen one they had 0.01, 0.00, 0.11, 0.26 in r²SCAN+rVV10, roughly, and -0.00, 0.00, 0.07, 0.27 on PET-MAD."}, "top": {"outermost_cations_to_the_electrode's_first_plane_A": 2.76, "that_plane's_buckling_A": 0.21, "outermost_non-metals'_heights_beyond_those_cations_A": {"N": [1.36, 1.47], "O": [0.61, 0.76]}, "contacts_from_the_film_to_the_electrode": [{"pair": "N–Ru", "per_nm2": 13.1, "shortest_and_mean_A": [2.02, 2.07]}, {"pair": "O–Ru", "per_nm2": 4.4, "shortest_and_mean_A": [2.16, 2.22]}, {"pair": "Zr–Ru", "per_nm2": 30.6, "shortest_and_mean_A": [2.8, 3.33]}], "Bader_charge_of_the_electrode's_nearer_half_e_per_nm2": 2.19, "outermost_non-metals'_mean_Bader_charges_e": {"N": -1.29, "O": -1.29}, "search": "PET-MAD relaxed 192 structures, and DFT tried 4. In J/m² over the chosen one they had 0.00, 0.06, 0.25, 0.22 in r²SCAN+rVV10, roughly, and 0.00, 0.13, 0.26, 0.30 on PET-MAD."}}, "r²SCAN+rVV10_structure": {"formula": "O46Zr24N2Ru42", "cell_A": [[-3.504, 6.256, 0.0], [-7.305, 0.0, 0.0], [-0.142, -2.238, 30.768]], "only_these_atoms_are_printed": "those from 0.7 Å inside the outermost cations' planes to 3.7 Å outside", "atoms_x_y_z_A": "Ru -8.18 2.23 -2.86; Ru -6.08 0.45 -2.82; Ru -5.49 3.07 -2.80; Ru -2.86 3.97 -2.80; Ru -3.42 1.35 -2.78; Ru -7.62 4.92 -2.75; Ru -4.81 5.90 -2.70; O -5.69 2.90 -0.79; O -7.77 4.60 -0.72; O -4.15 6.20 -0.66; Zr -5.82 4.95 -0.08; Zr -9.66 5.00 -0.05; Zr -7.49 2.02 0.02; Zr -3.97 2.03 0.11; O -2.06 2.76 0.34; O -5.69 0.78 0.56; O -7.35 4.30 14.27; Zr -1.80 3.07 14.73; Zr -5.55 3.11 14.74; Zr -3.40 0.03 14.76; O -5.19 0.98 14.81; Zr -7.21 0.08 14.92; O -5.18 5.12 15.39; O -7.31 2.06 15.54; N -9.69 4.65 16.15; N -2.91 1.73 16.26; Ru -3.47 3.31 17.43; Ru -6.25 2.36 17.53; Ru -5.53 5.05 17.53; Ru -8.19 4.26 17.55; Ru -4.07 0.65 17.58; Ru -1.41 1.48 17.59; Ru -10.19 5.96 17.64"}}, "run_times": ["r²SCAN+rVV10 relaxation of the film's bulk crystal in VASP (12 atoms): 715 s on 32 vCPUs (AMD EPYC).", "r²SCAN+rVV10, PBEsol, LDA, RPBE, TASK band edges of the film's bulk crystal in VASP (12 atoms): 106 s on 32 vCPUs (AMD EPYC).", "HSE06 band edges of the film's bulk crystal in VASP (12 atoms): 2,530 s on 32 vCPUs (AMD EPYC).", "r²SCAN+rVV10 Berry phases and PBEsol optical permittivity of the film's bulk crystal in VASP (12 atoms): 964 s on 32 vCPUs (AMD EPYC).", "r²SCAN+rVV10 relaxation of an electrode's bulk crystal in VASP (2 atoms): 217 s on 16 vCPUs (AMD EPYC).", "r²SCAN+rVV10 relaxation and single points of a molecule in VASP, 2 runs (2 atoms): 178 to 313 s each on 16 vCPUs (AMD EPYC).", "search for an interface's structure with the learned potential PET-MAD, 4 runs (78 atoms): 343 to 442 s each on 32 vCPUs (AMD EPYC, Intel Xeon).", "first relaxation of a capacitor with the learned potential PET-MAD, 15 runs (90 to 114 atoms): 13 to 21 s each on 8 vCPUs (AMD EPYC, Intel Xeon).", "r²SCAN+rVV10 relaxation of a capacitor in VASP, with steps from PET-MAD, 15 runs (90 to 114 atoms): 1,109 to 3,202 s each on 32 vCPUs (AMD EPYC, Intel Xeon).", "r²SCAN+rVV10 single point of a capacitor in VASP, with Bader charges by critic2, 3 runs (114 atoms): 679 to 1,139 s each on 32 vCPUs (AMD EPYC, Intel Xeon).", "PBEsol, LDA, RPBE single points of a capacitor in VASP, 3 runs (114 atoms): 792 to 1,164 s each on 32 vCPUs (AMD EPYC).", "PBEsol single point of a capacitor in VASP, 3 runs (114 atoms): 603 to 1,038 s each on 32 vCPUs (AMD EPYC, Intel Xeon).", "r²SCAN+rVV10 single point of a capacitor with spin in VASP, 3 runs (114 atoms): 1,905 to 2,724 s each on 32 vCPUs (AMD EPYC, Intel Xeon).", "TASK single point of a capacitor in VASP, 3 runs (114 atoms): 931 to 1,289 s each on 32 vCPUs (AMD EPYC, Intel Xeon).", "r²SCAN+rVV10 band edges and Berry phase of a crystal that repeats the film's middle in VASP, 3 runs (12 atoms): 89 to 120 s each on 32 vCPUs (AMD EPYC)."]}